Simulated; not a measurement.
{"material": "amorphous Zr₆₉Hf₂₄Al₇ oxynitride with 50% N", "nominal_atomic_percent": {"Al": 2.72, "Hf": 9.33, "N": 30.56, "O": 30.56, "Zr": 26.83}, "how_its_cells_were_made": "The learned potential PET-MAD-S 1.6 cooled 6 melts of about 100 atoms (starting temperature 4100 to 4500 K) at 90 to 99 K/ps, with its pressure corrected to DFT's, to 45% of their starting temperature, and then to 300 K in a few ps. VASP, in r²SCAN+rVV10 without spin, then relaxed each glass's atoms and volume at 0 K. Springs kept the hot anions from pairing. So fast a quench leaves more disorder than a real glass has, and the composition may really crystallise or unmix.", "cell": "Number 4 of 6. One cell's values scatter about the glass's.", "atoms_in_the_cell": {"Al": 3, "Hf": 9, "N": 31, "O": 30, "Zr": 27}, "structure": {"method": "A learned potential's quench, last relaxed in r²SCAN+rVV10 by our DFT code.", "cubic_cell_side_angstrom": 10.864, "positions_angstrom": {"Al": [[7.84, 7.48, 5.11], [3.59, 5.33, 7.33], [8.04, 1.54, 1.1]], "Hf": [[10.02, 7.09, 0.05], [7.3, 6.92, 1.0], [6.43, 3.71, 6.41], [10.24, 0.65, 8.86], [4.49, 8.29, 2.78], [5.21, 5.44, 4.05], [0.01, 10.49, 5.85], [2.45, 10.39, 7.98], [1.39, 7.22, 8.15]], "N": [[8.87, 8.36, 1.61], [3.51, 9.55, 4.01], [3.64, 6.61, 3.47], [0.98, 6.77, 3.94], [3.72, 2.99, 10.61], [9.14, 5.64, 1.42], [1.4, 4.56, 1.68], [0.86, 0.87, 7.25], [9.25, 10.23, 7.45], [5.98, 7.35, 4.76], [7.27, 1.88, 6.71], [3.55, 0.35, 9.67], [9.96, 3.67, 4.27], [1.01, 8.87, 6.77], [0.02, 8.26, 9.48], [3.69, 9.11, 6.57], [3.34, 8.17, 1.03], [9.12, 6.34, 4.39], [4.52, 3.76, 2.7], [8.33, 7.15, 9.67], [2.84, 5.97, 8.97], [9.38, 1.03, 5.04], [0.28, 3.86, 6.82], [9.57, 2.46, 8.25], [5.95, 5.94, 10.59], [8.08, 4.6, 7.11], [3.64, 1.55, 4.06], [1.05, 10.84, 9.8], [8.6, 9.12, 4.48], [0.15, 5.4, 10.03], [3.59, 1.09, 6.99]], "O": [[6.6, 2.74, 1.22], [4.66, 4.76, 5.92], [1.31, 1.92, 2.22], [9.16, 2.89, 1.83], [1.54, 10.49, 1.41], [6.85, 4.0, 4.42], [1.05, 1.12, 4.64], [0.86, 2.78, 10.4], [8.24, 4.24, 9.77], [7.64, 7.56, 6.94], [1.93, 3.99, 4.83], [6.66, 0.28, 1.35], [6.07, 1.12, 9.48], [2.35, 6.38, 6.42], [3.03, 3.61, 7.79], [6.26, 0.33, 4.12], [4.01, 0.58, 1.54], [3.51, 5.59, 0.61], [9.02, 0.49, 2.28], [0.6, 7.79, 1.39], [6.55, 5.67, 2.4], [10.43, 6.48, 7.28], [6.11, 9.98, 6.56], [6.24, 8.52, 1.81], [5.84, 3.65, 8.46], [2.68, 8.56, 9.16], [0.72, 9.48, 4.07], [5.15, 6.43, 7.92], [5.46, 8.8, 9.8], [8.69, 1.2, 10.34]], "Zr": [[2.26, 4.47, 10.25], [7.77, 9.77, 2.61], [4.18, 7.17, 10.13], [10.18, 7.93, 3.32], [1.55, 9.1, 10.84], [5.19, 4.2, 0.78], [5.45, 8.06, 6.67], [2.24, 0.1, 3.22], [2.57, 3.32, 3.11], [2.22, 8.14, 5.17], [1.95, 2.46, 6.35], [5.31, 1.61, 2.72], [4.34, 2.1, 8.75], [4.51, 10.84, 5.49], [5.23, 10.55, 10.67], [10.49, 4.1, 0.78], [7.81, 10.84, 5.94], [7.02, 5.79, 8.8], [8.44, 4.75, 3.22], [9.95, 4.6, 8.38], [2.09, 6.49, 2.1], [2.13, 1.28, 0.17], [9.33, 8.17, 8.04], [7.64, 2.45, 8.97], [9.3, 2.77, 6.18], [10.26, 1.79, 3.34], [0.19, 5.29, 5.25]]}}, "density": {"method": "The volume that VASP's r²SCAN+rVV10 gave after the learned potential's quench.", "known_error": "It was 4% from the measured density (root mean square) in 45 oxide glasses and dense films.", "g_per_cm3": 6.56}, "thermal_conductivity": {"method": "Calculated by the harmonic theory of Allen and Feldman, in r²SCAN+rVV10 without spin, by our plane-wave PAW DFT code. That relaxed the cell's atoms again at its volume, to 0.003 eV/Å, and found its force constants by perturbation theory, at 500 eV and Γ. They were interpolated to 4×4×4 wavevectors, with the long-ranged forces of the Born charges. A mode's diffusivity sums its couplings to the others by the heat flux, and we gave that sum's delta function a Gaussian's standard deviation of 1.2 meV, which is four spacings of the lower half of the modes. The modes have Bose–Einstein statistics, and the structure is frozen at every temperature. Anharmonicity, the long free paths of sound waves, any electrons' heat and a film's interfaces are left out.", "known_error": "It usually reads low, and it failed its check on films. For about 55 bulk oxide glasses at room temperature, it gave a median 0.8 of the measured value, and 0.65 to 1.1 for eight in ten. About a quarter of those were measured as diffusivities, which we multiplied by our own heat capacities. For 19 oxide and nitride films the median was 0.8 too, but that range was 0.5 to 1.6, and it predicted the changes between one laboratory's films no better than assuming none. In–Zn and In–Ga–Zn oxides read 0.45 to 0.75, and no oxide of Hf or Zr could be checked. Other temperatures are nearly unchecked, and the cold values can be much lower still, as Si₃N₄'s was at 100 K.", "at_300_k_w_per_m_k": 0.883, "along_x_y_and_z_at_300_k_w_per_m_k": [0.908, 0.888, 0.854], "by_temperature_w_per_m_k": {"100 K": 0.412, "150 K": 0.586, "200 K": 0.718, "250 K": 0.814, "300 K": 0.883, "400 K": 0.969, "500 K": 1.02, "600 K": 1.05}}, "dielectric_response": {"method": "Perturbation theory in r²SCAN+rVV10 by our DFT code, on a shifted 2×2×2 mesh, with the ions' part from the harmonic modes at Γ. One soft mode can dominate that part in a cell.", "known_error": "These weren't themselves checked against measurements. In 356 oxide cells both constants were a median 2% above those of a method in VASP, whose static constant erred by about 25% against measured oxides. That one was 1.6 to 1.8 times too high for five of nine films with much La or Zr, and only 0.4 to 0.6 of the four highest measured constants, those of Nb₂O₅, SrTa₂O₆, LaLuO₃ and a bismuth borate.", "electronic_dielectric_constant": 6.27, "static_dielectric_constant": 24.3, "mean_born_charges_e": {"Al": 3.24, "Hf": 4.75, "N": -3.39, "O": -2.71, "Zr": 4.96}}, "run_times": ["r²SCAN+rVV10 relaxation, perturbation theory with a field and Allen–Feldman sums in our DFT code (100 atoms): 696 s on 16 vCPUs (AMD EPYC)."]}